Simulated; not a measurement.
{"material": "amorphous As₃₈Ge₃₂Se₃₀", "family": "selector and phase-change alloys", "design": {"base": "Se", "second": "As", "second_percent": 38, "third": "Ge", "third_percent": 32, "fourth": null, "fourth_percent": 0}, "nominal_atomic_percent": {"As": 38.0, "Ge": 32.0, "Se": 30.0}, "method": "One cell of this glass, which learned potentials quenched from the melt and DFT then relaxed. One cell's values scatter about the glass's. The melts were cooled under a load, which was chosen to bring six trial glasses near their measured densities. So fast a quench leaves more disorder than a real glass has, and the composition may really crystallise or unmix. VASP then calculated the cells in r²SCAN+rVV10 at one k-point, without spin. A cell counts as relaxed if no force is over 0.15 eV/Å. A learned potential proposes how the ions follow a strain or a field, and directions in which it slides are pinned. That can leave one cell's modulus a fifth too high. The moduli are Voigt's averages, an upper bound. Neighbours are counted within 0.4 Å of the sum of their covalent radii but not across four-membered rings, and their means are over the atoms. The mean bond length averages each kind of bond's median. The formation energy is from the elements' crystals and molecules, whose runs had their own cutoff and k-meshes, with no correction. The electrons' responses are plain r²SCAN's. The spectrum is of independent electrons on a finer mesh, with the empty bands raised by HSE06's shift. Tauc's line is fitted where α is 100,000 to 400,000 per cm. The index is at 1550 nm, from that spectrum alone. The index leaves out the defects' absorption, below the Tauc gap or under 0.25 eV in r²SCAN. A nearly gapless cell's index can be a fifth from the others'.", "check_against_measurements": {"summary": "Against measurements on chalcogenide films and glasses, this method's mean error, and its root-mean-square error in a change, were: density 3% low and 4% (32 cases, and 1 with no value); Young's modulus 14% low and 20% (32 cases); index 7% high and 11% (18 cases); dielectric constant κ 4% high and 24% (8 cases, and 2 with no value); Tauc gap 22% low and 29% (27 cases). Over amorphous materials of all sorts, they were 1% high and 2% for 50 bond lengths, and 1% high and 13% for 53 coordination numbers. Between like materials the Tauc gap did no better than predicting no change. There were too few cases to judge dielectric constant κ. No formation energy or thermal conductivity was compared.", "properties": {"density": {"bar": "met", "least_change_taken_as_resolved": "10%"}, "Young's modulus": {"bar": "missed, with an error in a change of 20%, against a bar of 13% and 44% for predicting no change", "least_change_taken_as_resolved": "22%"}, "refractive index": {"bar": "missed, with an error in a change of 11%, against a bar of 3.5% and 22% for predicting no change", "least_change_taken_as_resolved": "13%"}, "mean bond length": {"bar": "missed, with an error in a change of 2.7% among films, against a bar of 2% and 22% for predicting no change", "least_change_taken_as_resolved": "4%"}, "mean coordination number": {"bar": "missed, with an error in a change of 13% (15% among films), against a bar of 10% and 69% for predicting no change", "least_change_taken_as_resolved": "17%"}}, "failed": {"Tauc gap, between like materials": "an error in a change of 29%, against a bar of 9% and 24% for predicting no change"}}, "atoms_in_the_cell": {"As": 38, "Ge": 32, "Se": 30}, "density_g_per_cm3": 4.784, "youngs_modulus_gpa": 32.488, "mean_coordination": 3.02, "mean_bond_length_angstrom": 2.454, "formation_energy_ev_per_atom": -0.037, "static_dielectric_constant": 14.05, "refractive_index": 3.57, "tauc_gap_ev": 0.947, "bulk_modulus_gpa": 25.113, "shear_modulus_gpa": 12.647, "electronic_dielectric_constant": 11.076, "hse06_gap_between_levels_at_gamma_ev": 1.094, "failures": [], "structure_from_the_learned_potential": {"cubic_cell_side_angstrom": 13.783, "positions_angstrom": {"As": [[10.849, 7.448, 4.158], [6.647, 11.652, 11.789], [0.067, 10.868, 11.096], [8.627, 7.257, 0.991], [1.687, 0.588, 9.585], [8.114, 3.654, 11.341], [5.648, 7.011, 11.166], [5.477, 0.285, 11.949], [8.539, 3.843, 1.552], [4.692, 8.232, 2.401], [3.396, 7.314, 0.507], [8.785, 12.88, 12.17], [4.197, 6.624, 9.127], [6.257, 10.212, 0.001], [0.786, 0.165, 11.873], [4.99, 10.201, 5.334], [1.981, 11.041, 1.166], [6.199, 11.814, 8.4], [9.257, 2.652, 13.299], [3.389, 7.593, 4.407], [4.891, 12.592, 3.012], [10.285, 5.452, 0.911], [1.155, 8.602, 4.56], [1.123, 1.128, 1.754], [8.557, 7.96, 3.383], [7.215, 8.452, 9.894], [11.338, 5.242, 3.112], [1.168, 2.989, 9.56], [5.78, 8.1, 7.876], [10.125, 9.35, 12.1], [6.799, 1.529, 7.102], [7.884, 0.673, 0.019], [4.918, 13.777, 7.671], [9.798, 5.425, 11.007], [6.784, 5.561, 1.089], [10.464, 13.282, 5.546], [3.396, 12.005, 4.861], [4.431, 10.154, 7.78]], "Ge": [[0.119, 3.616, 7.407], [6.925, 11.614, 6.067], [4.788, 2.991, 12.378], [11.532, 10.393, 10.316], [4.168, 0.838, 9.855], [4.373, 10.614, 1.622], [3.517, 0.342, 1.616], [4.936, 1.779, 4.345], [10.48, 11.229, 6.833], [1.609, 10.835, 3.605], [0.639, 9.739, 8.996], [9.216, 0.038, 1.975], [8.434, 6.446, 9.23], [11.965, 0.553, 7.307], [2.745, 5.083, 4.078], [8.399, 5.333, 6.323], [1.418, 8.763, 0.611], [1.036, 2.242, 13.255], [12.742, 2.842, 10.735], [2.487, 8.254, 9.815], [3.47, 3.206, 6.924], [4.661, 8.702, 12.689], [10.121, 11.367, 13.643], [6.376, 4.921, 12.541], [11.028, 4.003, 9.417], [1.094, 2.807, 3.872], [12.996, 13.272, 1.972], [12.462, 9.713, 6.423], [0.155, 8.706, 12.304], [0.071, 7.967, 2.484], [8.068, 13.765, 5.624], [10.167, 2.287, 7.849]], "Se": [[12.471, 5.353, 8.078], [12.962, 3.713, 12.952], [12.312, 0.547, 11.139], [9.724, 7.02, 7.325], [13.423, 12.174, 4.059], [7.323, 6.115, 4.338], [7.721, 1.011, 3.522], [13.603, 5.613, 2.396], [9.486, 3.325, 5.771], [11.717, 8.977, 2.558], [8.562, 9.925, 6.194], [4.708, 3.145, 9.945], [3.583, 13.266, 13.142], [11.338, 1.148, 2.265], [0.465, 11.282, 7.246], [10.245, 11.982, 9.142], [12.892, 2.408, 5.625], [4.913, 4.206, 5.117], [2.534, 1.416, 5.266], [1.853, 5.133, 6.516], [3.398, 10.041, 11.178], [11.769, 7.796, 12.761], [1.148, 6.851, 11.178], [9.19, 11.441, 2.066], [4.429, 2.474, 2.027], [8.328, 1.128, 8.908], [12.505, 11.768, 0.158], [12.241, 8.607, 8.769], [2.667, 3.94, 13.063], [6.952, 4.876, 8.165]]}}, "structure_relaxed_by_dft": {"cubic_cell_side_angstrom": 13.781, "positions_angstrom": {"As": [[10.878, 7.574, 4.136], [6.683, 11.57, 11.725], [0.081, 10.844, 11.053], [8.665, 7.361, 0.999], [1.672, 0.512, 9.659], [8.034, 3.649, 11.317], [5.726, 7.103, 11.11], [5.581, 0.127, 11.891], [8.449, 3.892, 1.506], [4.672, 8.244, 2.409], [3.424, 7.287, 0.491], [8.805, 12.883, 12.166], [4.281, 6.649, 9.142], [6.233, 10.21, 0.01], [0.781, 0.127, 11.956], [5.036, 10.183, 5.276], [1.951, 10.996, 1.124], [6.202, 11.791, 8.415], [9.158, 2.64, 13.274], [3.336, 7.702, 4.443], [4.862, 12.572, 2.999], [10.262, 5.481, 0.95], [1.048, 8.587, 4.505], [1.121, 1.072, 1.797], [8.539, 8.026, 3.43], [7.31, 8.527, 9.771], [11.219, 5.281, 3.195], [1.191, 2.927, 9.619], [5.854, 8.05, 7.785], [10.123, 9.298, 12.045], [6.741, 1.5, 7.135], [7.795, 0.632, 0.024], [4.893, 13.71, 7.664], [9.793, 5.391, 11.064], [6.797, 5.698, 1.018], [10.434, 13.325, 5.529], [3.364, 11.974, 4.843], [4.481, 10.099, 7.709]], "Ge": [[0.154, 3.593, 7.446], [6.946, 11.607, 6.071], [4.786, 3.03, 12.535], [11.546, 10.364, 10.279], [4.176, 0.776, 9.878], [4.33, 10.612, 1.611], [3.531, 0.37, 1.626], [4.913, 1.905, 4.476], [10.482, 11.277, 6.847], [1.568, 10.81, 3.574], [0.672, 9.772, 8.925], [9.165, 0.009, 1.985], [8.521, 6.461, 9.244], [11.978, 0.574, 7.28], [2.626, 5.152, 4.193], [8.432, 5.317, 6.317], [1.421, 8.708, 0.544], [1.048, 2.248, 13.293], [12.727, 2.754, 10.765], [2.55, 8.319, 9.738], [3.582, 3.379, 7.051], [4.661, 8.72, 12.656], [10.099, 11.314, 13.618], [6.337, 5.006, 12.49], [11.01, 3.952, 9.466], [1.174, 2.747, 3.955], [12.964, 13.24, 1.922], [12.476, 9.807, 6.311], [0.188, 8.669, 12.212], [0.054, 7.875, 2.404], [8.033, 13.768, 5.632], [10.143, 2.253, 7.883]], "Se": [[12.478, 5.295, 8.143], [12.903, 3.639, 12.984], [12.297, 0.462, 11.184], [9.8, 6.974, 7.291], [13.432, 12.231, 4.051], [7.397, 6.081, 4.299], [7.645, 0.993, 3.51], [13.525, 5.501, 2.538], [9.48, 3.283, 5.789], [11.715, 8.937, 2.346], [8.58, 9.904, 6.292], [4.719, 3.084, 10.039], [3.585, 13.38, 13.105], [11.303, 1.123, 2.248], [0.613, 11.276, 7.14], [10.255, 11.989, 9.161], [12.911, 2.483, 5.581], [4.875, 4.367, 5.12], [2.557, 1.455, 5.517], [1.833, 5.224, 6.664], [3.412, 10.088, 11.159], [11.799, 7.739, 12.646], [1.248, 6.837, 11.077], [9.165, 11.399, 2.064], [4.298, 2.552, 2.169], [8.29, 1.09, 8.946], [12.468, 11.698, 0.126], [12.277, 8.646, 8.624], [2.598, 4.003, 13.027], [7.045, 4.861, 8.199]]}}, "run_times": ["melt and quench on a learned NEP in LAMMPS, and an anneal on PET-MAD-S 1.6, 6 runs (100 atoms): 1,274 to 1,627 s each on 4 vCPUs (AMD EPYC).", "r²SCAN+rVV10 relaxation in VASP, 6 runs (100 atoms): 352 to 712 s each on 16 vCPUs (AMD EPYC, Intel Xeon).", "r²SCAN response to a field in VASP, 4 runs (100 atoms): 1,218 to 7,032 s each on 16 vCPUs (AMD EPYC, Intel Xeon).", "r²SCAN+rVV10 force constants in VASP, 3 runs (100 atoms): 343 to 606 s each on 16 vCPUs (AMD EPYC, Intel Xeon).", "r²SCAN+rVV10 elastic constants in VASP, 6 runs (100 atoms): 566 to 1,268 s each on 16 vCPUs (AMD EPYC, Intel Xeon).", "HSE06 levels in VASP, 4 runs (100 atoms): 177 to 228 s each on 16 vCPUs (AMD EPYC).", "r²SCAN optical spectrum in VASP, 4 runs (100 atoms): 362 to 687 s each on 16 vCPUs (AMD EPYC)."]}